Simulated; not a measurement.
{"formula": "Ti2Ni2Sn", "space_group": "P4_2/mnm", "property": "plasma frequency and Fermi velocity", "method": {"name": "r²SCAN", "program": "The DFT code and BoltzTraP2 26.3.1", "known_error": "In our tests on 28 metals, its plasma frequencies missed the measured ones by 13% in the median and were mostly too high, most of all in the magnets Fe and FeSn, at 1.7 and 2.6 times the measured."}, "notes": ["BoltzTraP2 interpolated the bands from 1155 irreducible k-points. The sums over the Fermi surface are at 300 K, without spin–orbit coupling. The plasma frequency is Drude's, unscreened. All electrons are taken to have one mean free path λ, which isn't calculated. Correlations that make electrons heavier are left out."], "caution": "The crystal's structure or ground state is in some doubt; see the notes after the results.", "values": {"plasma_frequency_eV": 1.9, "rms_fermi_velocity_1e5_m_per_s": 2.09, "resistivity_times_mean_free_path_1e-16_ohm_m2": 32.5, "lowest_plasma_frequency_eV": 1.79, "highest_plasma_frequency_eV": 2.09, "resistivity_times_mean_free_path_along_best_axis_1e-16_ohm_m2": 28.8, "resistivity_times_mean_free_path_along_worst_axis_1e-16_ohm_m2": 34.7}, "structure": {"cell": {"a": 6.767, "c": 6.413}, "sites": [["Ti", "4f", 0.1453, 0.1453, 0], ["Ti", "4g", 0.3168, 0.6832, 0], ["Ni", "8j", 0.3722, 0.3722, 0.2056], ["Sn", "4d", 0, 0.5, 0.25]], "relaxed_in": "r²SCAN", "starting_structure": "a calculated one from the Materials Cloud three-dimensional crystals database, as copied in the data set Massive Atomic Diversity"}, "ground_state": {"method": "r²SCAN", "program": "dft", "energy_above_hull_meV_per_atom": 13, "magnetic_order": "none"}, "notes_on_the_results": {"notes": ["The plasma frequency is 1.79 eV in the ab plane and 2.09 along c, with a root mean square of 1.90. On their own k-mesh, these sums have 0.46 states per eV and atom at the Fermi level.", "The resistivity times λ is 34.7 × 10⁻¹⁶ Ω m² in the ab plane and 28.8 along c, with a harmonic mean of 32.5.", "The remaining notes are on the crystal's structure and ground state.", "Learned potentials relaxed some other structures of this formula and put them higher, and DFT didn't calculate them, so one may still be lower."]}, "run_times": {"this_property": ["r²SCAN single point with band energies, 10 runs (20 atoms, 150 k-points): from 19 s (bands at 80 k-points) to 56 s (bands at 484 k-points) on 16 vCPUs, summing to 6.5 min.", "BoltzTraP2, band interpolation and Boltzmann transport, 5 runs (20 atoms): from 4 s (9 bands, 36 irreducible k-points) to 18 s (10 bands, 1,155 irreducible k-points) on 4 vCPUs (AMD EPYC), summing to 38 s.", "Together these used 1.8 vCPU-hours."]}}